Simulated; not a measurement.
{"formula": "Li2ZnSn", "space_group": "Fm-3m", "property": "Mössbauer parameters", "of": {"nucleus": "119Sn"}, "method": {"name": "r²SCAN", "program": "dft", "known_error": "In our tests its isomer shifts missed 27 measured ones by 0.12 mm/s on average, and its splittings were typically a quarter off, and too large for tin(II)."}, "notes": ["The parameters are for atoms at rest. Velocities are for the γ ray of 23.87 keV.", "The isomer shift is against CaSnO₃ or SnO₂, from the density at the nucleus by a straight line that is fitted to the measured shifts of 27 sites. How well it ranks similar crystals hasn't been tested.", "The values leave out spin–orbit coupling.", "The remaining notes are on the crystal's structure and ground state.", "A real form can lie above another if it is made at high pressure or temperature. DFT can also misrank two forms, as r²SCAN puts rutile above anatase, and hcp Co above bcc."], "caution": "The crystal's structure or ground state is in some doubt; see the notes after the results.", "values": {"sites": {"Sn": {"isomer_shift_mm_per_s": 2.14, "quadrupole_splitting_mm_per_s": 0}}}, "structure": {"cell": {"a": 6.444}, "sites": [["Li", "8c", 0.25, 0.25, 0.25], ["Zn", "4a", 0, 0, 0], ["Sn", "4b", 0.5, 0.5, 0.5]], "relaxed_in": "r²SCAN", "starting_structure": "a calculated one from the Materials Project"}, "ground_state": {"method": "r²SCAN", "program": "dft", "energy_above_hull_meV_per_atom": 112, "magnetic_order": "none"}, "notes_on_the_results": {"notes": ["By Löwdin's projections, Sn's valence shell holds 1.60 s and 3.88 p electrons. These counts move charge from anions to cations, so they compare only between sites with like neighbours, and to about 0.03 electron. In a few test crystals an s electron was worth about +3.6 mm/s of shift, and a p electron −0.4.", "The remaining notes are on the crystal's structure and ground state.", "Another structure of this formula, one from the Materials Project in space group F-43m, lies 101 meV per atom below the crystal."]}, "run_times": {"this_property": ["r²SCAN single point with electric field gradients, 2 runs (4 atoms): 6 s (18×18×18 k-mesh) and 17 s (25×25×25 k-mesh) on 4 vCPUs (AMD EPYC).", "r²SCAN single point (4 atoms, 15×15×15 k-mesh): 7 s on 4 vCPUs (AMD EPYC).", "Together these used 2.0 vCPU-minutes."]}}